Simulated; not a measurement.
{"formula": "V2Ni6Ir", "space_group": "C2/m", "property": "orbital make-up of the electronic states", "method": {"name": "r²SCAN, with Löwdin's projections of the states", "program": "our DFT code", "known_error": "In our tests on 61 crystals, our DFT code and VASP agreed within 0.05 eV on a centre and 1 point on a share nine times in ten, but another choice of orbitals often changes a share by 10 to 60% of itself, and typically moves a centre by 0.1 eV, or by 0.3 for an early metal's d and 0.7 for a metal's p."}, "notes": ["Our DFT code projects the states on free atoms' orbitals, made orthogonal by Löwdin's method, and our own script averages over energy, so counts and shares are approximate.", "A shell's centre is the mean energy of the middle 80% of its filled states, over all its element's atoms, and its marks are the means around their 10% and 90% points. Its count includes its share of the bonds, so a formally empty shell has one too.", "Energies are from the Fermi level, and states are counted down to −12 eV, or −17 for V 3d. A shell may have gaps between its marks, so its centre is a mean and needn't be a level. Weight in a distant band can pull a mark far out, and the centre too.", "Densities of states are of both spins, and are converged to about 5%, except beside narrow peaks and in dips. Those at the Fermi level are averaged over about 0.1 eV, so beside a steep edge they take in its tail.", "The rest of the states lies in shells that aren't named, such as most elements' outer s, or in no orbital, as between the atoms. Most metals' empty p shells aren't projected on, so their neighbours' counts and shares take in part of that weight.", "These states are calculated without spin–orbit coupling, which would split Ir 5d."], "values": {"filled_shells": {"V 3d": {"electrons_per_atom": 3.9, "centre_eV": -2.53, "lower_mark_eV": -5.1, "upper_mark_eV": -0.5}, "Ni 3d": {"electrons_per_atom": 8.8, "centre_eV": -2.08, "lower_mark_eV": -4.0, "upper_mark_eV": -0.6}, "Ir 5d": {"electrons_per_atom": 8.0, "centre_eV": -3.9, "lower_mark_eV": -5.6, "upper_mark_eV": -0.9}}, "states_at_the_fermi_level_per_eV_per_atom": 0.97, "mean_states_per_eV_per_atom_in_ranges_from_the_fermi_level": {"−1.5 to 0 eV": 1.68, "−0.3 to 0 eV": 1.44, "0 to 0.3 eV": 0.72, "0 to 1.5 eV": 1.02}, "shares_at_the_fermi_level_percent": {"Ni 3d": 60, "V 3d": 20, "Ir 5d": 10, "the rest": 9}, "states_at_the_fermi_level_per_eV_per_atom_of_its_element": {"V 3d": 0.89, "Ni 3d": 0.88, "Ir 5d": 0.91}}, "structure": {"cell": {"a": 8.101, "b": 3.534, "c": 7.582, "beta": 110.23}, "sites": [["V", "4i", 0.3279, 0, 0.7664], ["Ni", "4i", 0.0005, 0, 0.6638], ["Ni", "4i", 0.3327, 0, 0.1122], ["Ni", "4i", 0.3344, 0, 0.4469], ["Ir", "2a", 0, 0, 0]], "relaxed_in": "r²SCAN", "starting_structure": "a calculated one from the Alexandria database"}, "ground_state": {"method": "r²SCAN", "program": "our DFT code", "energy_above_hull_meV_per_atom": 35, "magnetic_order": "none"}, "notes_on_the_results": {"notes": ["Within 1.5 eV of the Fermi level the density of states, per eV and atom and averaged over about 0.1 eV, is highest (2.21) at the lower end of that range. Within 1.5 eV of the Fermi level it is lowest (0.58) at +0.30 eV."]}, "run_times": {"this_property": ["Our DFT code, r²SCAN single point with density of states (9 atoms, 11×11×11 k-mesh, 21×21×21 k-mesh for the density of states): 1.7 min on 16 vCPUs (AMD EPYC)."]}}